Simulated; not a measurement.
{"formula": "Be2SnSiAs4", "space_group": "I-4", "property": "point defect", "of": {"defect": "Si on Sn's site"}, "method": {"name": "HSE06 supercell at one k-point, with the atoms held where r²SCAN left them after a search in PBEsol, and corrected for its size", "program": "VASP 6.6.1, with our DFT code for the band gap and the permittivities, and pydefect 0.10.1 for the correction"}, "notes": ["Charges from +2 to −2 were calculated, in a supercell of 48 atoms whose images lie 10.2 Å apart. There, at one mean-value k-point, away from Γ, VASP relaxed 15 defect structures with PBEsol, and then, with r²SCAN, the best at each charge that the defect held. A relaxation stops, often at its first step in the second functional, once it is predicted to gain under 4 meV more in the first or 8 meV in the second, and that gain is counted. One that runs out of steps may have up to 50 meV left. The size correction (after Kumagai and Oba) uses a static permittivity of 12.0 to 12.1 by axis.", "An electron that might trap itself beside it wasn't sought. Only the nearest neighbours are listed, so longer bonds may be left out.", "The remaining notes are on the crystal's structure and ground state.", "With spin–orbit coupling a gap in r²SCAN is usually too narrow, so it needn't be nearer the real one than the gap without."], "values": {"host_band_gap_eV": 1.31, "stable_charges": [0], "transition_levels": []}, "structure": {"cell": {"a": 5.475, "c": 10.974}, "sites": [["Be", "2a", 0, 0, 0], ["Be", "2c", 0, 0.5, 0.25], ["Sn", "2b", 0, 0, 0.5], ["Si", "2d", 0, 0.5, 0.75], ["As", "8g", 0.2164, 0.23, 0.1322]], "relaxed_in": "r²SCAN", "starting_structure": "a calculated one from the Open Quantum Materials Database"}, "ground_state": {"method": "r²SCAN", "program": "our DFT code", "energy_above_hull_meV_per_atom": 14, "magnetic_order": "none"}, "notes_on_the_results": {"notes": ["VASP then ran HSE06 on one of the defect's structures and on the perfect cell, with the atoms held. Those are the states that were stable in r²SCAN or might become so, and the hybrid hasn't tested any other charge. The valence-band top is the perfect cell's highest level, moved by r²SCAN's step from its k-point to the true top, and the gap of 1.3 eV is HSE06's by our DFT code. These values leave out spin–orbit coupling, which narrows the ground state's gap by 0.10 eV.", "The defect is neutral at every Fermi level, with no level found in the gap. No positive state was found to be stable in the gap. No negative state was found to be stable in the gap.", "Counting from the valence-band top, the study from r²SCAN's energies, in the same gap, has no level in the gap.", "At a charge of 0, it has 4 As at 2.39 Å, where Sn had 4 As at 2.59 Å.", "The remaining notes are on the crystal's structure and ground state.", "At its size, the gap in r²SCAN is typically 20 to 40% too narrow, by our tests, and can be under half the real one."], "on_the_method": {"known_error": "This sort of defect wasn't checked systematically, but donors' levels deeper than 0.1 eV were 0.3 eV from measured ones on average, and anion vacancies' 0.5 eV."}}, "run_times": {"this_property": ["Our DFT code, r²SCAN single point (8 atoms, 75 k-points): 7 s on 4 vCPUs (AMD EPYC).", "Our DFT code, HSE06 single point with band energies (8 atoms, 5×5×5 k-mesh, bands at 4 k-points): 92 s on 16 vCPUs (AMD EPYC).", "Our DFT code, r²SCAN single point with band energies (8 atoms, 128 k-points, bands at 4 k-points): 9 s on 4 vCPUs (AMD EPYC).", "Our DFT code, r²SCAN DFPT Γ-point phonons, permittivity and Born charges with their ground state (8 atoms, 128 k-points, 432-point k-mesh for the density and further k-points of its own for the field's response): 82 s on 16 vCPUs (AMD EPYC).", "pydefect, finite-size charge corrections, 12 runs: 2 s each on 4 vCPUs, summing to 24 s.", "Its runs, timed or not, include those on the perfect crystal, and the semilocal search for the defect's structures."]}}